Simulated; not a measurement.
{"formula": "ZnP2", "space_group": "P2_1/c", "property": "core-level shift in X-ray photoemission", "of": {"line": "Zn 2p", "reference": "zinc, in space group 194"}, "method": {"name": "r²SCAN without spin–orbit coupling, with a core electron taken out of one atom in a supercell of 48 atoms, and the valence electrons relaxed (ΔSCF). Our own script subtracts the reference crystal's result", "program": "VASP 6.6.1, with our DFT code and pydefect 0.10.1 for a charged supercell's images", "known_error": "In our tests on 31 lines of mostly covalent crystals with a gap and no oxygen or halogen, it missed the measured shifts by 0.3 eV on average, usually too high, and by about 0.9 in diamond, AlN and ZnS, while in ionic oxides most shifts were about 1 eV too high."}, "notes": ["The hole leaves the supercell charged. The screening part includes a correction of +0.23 eV for its periodic images, with the electrons' permittivity of 8.5 to 9.9 that our DFT code gives in r²SCAN.", "Counted from the valence band's top, as the known error's measurements of such crystals are too, a shift tells as much of that top as of the atom's charge. Counted from the Fermi level, as most spectra are, the line would lie higher by up to that top's real distance from the conduction band. The top is r²SCAN's, whose error differs between kinds of state, so a small shift between two crystals with unlike tops may be the functional's.", "The sites of Zn are numbered as the structure lists them, and a value without a site is the mean over its atoms.", "A positive shift is a higher binding energy than the reference's. The initial-state part is from the level's depth in the ground state, and the screening part is positive where the hole is screened less well than in the reference. Satellites, vibrations and surfaces are left out.", "The level's depth is from the crystal's own cell, and the screening part from two runs of the supercell with the same settings, with the hole and without. There the hole's atom is a species of its own, and the others may have softer PAW files.", "The reference was calculated at its measured structure."], "structure": {"cell": {"a": 8.811, "b": 7.264, "c": 7.533, "beta": 102.34}, "sites": [["Zn", "4e", 0.082, 0.2471, 0.3945], ["Zn", "4e", 0.3923, 0.5962, 0.2243], ["P", "4e", 0.0766, 0.744, 0.8948], ["P", "4e", 0.2351, 0.5191, 0.44], ["P", "4e", 0.242, 0.5157, 0.9282], ["P", "4e", 0.3756, 0.573, 0.7165]], "relaxed_in": "r²SCAN", "starting_structure": "a calculated one from the Materials Project"}, "values": {"binding_energy_from_the_valence_band_top_eV": 1021.74, "binding_energy_shift_eV": -0.06, "initial_state_part_eV": -0.6, "screening_part_eV": 0.54, "binding_energy_from_the_valence_band_top_by_site_eV": {"Zn1": 1021.73, "Zn2": 1021.76}, "binding_energy_shift_by_site_eV": {"Zn1": -0.07, "Zn2": -0.04}, "initial_state_part_by_site_eV": {"Zn1": -0.58, "Zn2": -0.63}, "screening_part_by_site_eV": {"Zn1": 0.5, "Zn2": 0.59}, "counted_from": "the valence band's top", "reference_counted_from": "the Fermi level"}, "ground_state": {"method": "r²SCAN", "program": "our DFT code", "energy_above_hull_meV_per_atom": 0, "magnetic_order": "none"}, "notes_on_the_results": {"notes": ["The remaining notes are on the crystal's structure and ground state.", "At its size, the gap in r²SCAN is typically 20 to 40% too narrow, by our tests, and can be under half the real one."]}, "run_times": {"this_property": ["Our DFT code, r²SCAN DFPT permittivity and Born charges with their ground state (24 atoms, 72 k-points, 294-point k-mesh for the density and further k-points of its own for the field's response): 5.2 min on 16 vCPUs (AMD EPYC).", "pydefect, image-charge correction: 2 s on 4 vCPUs (AMD EPYC).", "Its runs, timed or not, include those on its reference."]}}